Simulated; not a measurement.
{"formula": "Fe2CoPt2", "space_group": "C2/m", "property": "relaxed structure and formation energy", "method": {"name": "r²SCAN", "program": "dft", "known_error": "On magnetic metals in our tests, it missed measured formation enthalpies by 0.08 eV per atom and volumes by 2% on average. Its competing phases and elements may have used any of our builds. Put on one zero, their energies agreed within 0.13 meV per atom in nine of ten, but about one magnetic run in fifty ended in another state."}, "notes": ["A learned potential took the relaxation's first steps, and DFT finished it. No distortion of lower symmetry was looked for, except any that an order of spins or orbitals brings, so the crystal may be unstable against one.", "The values with spin–orbit coupling rest on a further run, with no atom moved and the spins started along c. All the others leave it out.", "The hull is built from a list of measured and predicted phases of these elements, in the same method. Most of those were relaxed by a learned potential and then loosely by DFT, which in a few left the potential's cell as it was.", "In our tests the cohesive energies of 22 transition metals missed by 0.4 eV per atom on average, and a compound carries its elements' errors in proportion.", "The states at the Fermi level are averaged over about 0.1 eV.", "The formation energy is relative to ferromagnetic bcc Fe, ferromagnetic fcc Co (lower in r²SCAN than its usual form) and fcc Pt.", "Our list of phases has no other structure of this formula, so none was compared.", "r²SCAN puts the magnetic metals Cr, Fe and Co too low in energy beside many of their compounds, so one that has been made can seem unstable, most of all where that element is among its competing phases. In our tests, the formation energies of CoSb, Co₂P, Zr₂Co, HfCo₂, FeGe, FeSi and Cr₃Si lay about 0.1 to 0.2 eV per atom above measured ones, but those of Pt's alloys with Cr or Fe (CrPt₃, FePt, FePt₃ and Fe₃Pt) lay about as far below.", "r²SCAN can give a metal moments that are too large, or that the real one lacks, and can choose the wrong order."], "structure": {"cell": {"a": 8.388, "b": 3.705, "c": 5.931, "beta": 133.3}, "sites": [["Fe", "4i", 0.4071, 0, 0.199], ["Co", "2a", 0, 0, 0], ["Pt", "4i", 0.2045, 0, 0.6151]], "relaxed_in": "r²SCAN", "before_relaxation": {"source": "a calculated one from the Alexandria database", "space_group": "C2/m", "cell": {"a": 8.423, "b": 3.749, "c": 5.932, "beta": 133.85}, "sites": [["Fe", "4i", 0.4053, 0, 0.1992], ["Co", "2a", 0, 0, 0], ["Pt", "4i", 0.2048, 0, 0.6144]]}}, "values": {"formation_energy_eV_per_atom": -0.225, "energy_above_hull_meV_per_atom": 72, "cohesive_energy_eV_per_atom": 5.31, "band_gap_eV": 0.0, "states_at_fermi_level_per_eV_per_atom": 0.55, "unenhanced_sommerfeld_coefficient_mJ_per_K2_per_mol_of_atoms": 1.29, "density_g_per_cm3": 13.88, "volume_Å3_per_atom": 13.41, "magnetic_order": "ferromagnetic", "kind_of_order_is_decided_in_this_method": true, "net_moment_μB_per_formula_unit": 8.77, "formation_energy_with_spin_orbit_eV_per_atom": -0.216, "band_gap_with_spin_orbit_eV": 0.0, "states_at_fermi_level_with_spin_orbit_per_eV_per_atom": 0.55, "dimensions_of_bonding": 3, "is_polar": false, "nearest_neighbours_Å": {"Fe–Co": 2.59, "Fe–Pt": 2.61}, "neighbours": {"Fe": "3 Co (2 at 2.59 and 1 at 2.74 Å), 6 Pt (1 at 2.61, 3 at 2.63 and 2 at 2.70 Å) and 3 Fe (2 at 2.72 and 1 at 2.75 Å) [cuboctahedron]", "Co": "6 Fe (4 at 2.59 and 2 at 2.74 Å) and 6 Pt (4 at 2.65 and 2 at 2.77 Å) [cuboctahedron]", "Pt": "6 Fe (1 at 2.61, 3 at 2.63 and 2 at 2.70 Å), 3 Co (2 at 2.65 and 1 at 2.77 Å) and 3 Pt (1 at 2.68 and 2 at 2.70 Å) [cuboctahedron]"}, "shortest_distances_of_other_pairs_Å": {"Co–Co": 3.71}, "lowest_mixture_of_other_formulas": [{"formula": "FePt", "space_group": "P4/mmm", "share_of_atoms": 0.4, "formation_energy_eV_per_atom": -0.341, "structure_is_from": "the Materials Project"}, {"formula": "FeCoPt2", "space_group": "P4/mmm", "share_of_atoms": 0.4, "formation_energy_eV_per_atom": -0.293, "structure_is_from": "OQMD"}, {"formula": "FeCo", "space_group": "Pm-3m", "share_of_atoms": 0.2, "formation_energy_eV_per_atom": -0.219, "structure_is_from": "the Materials Project"}], "energy_above_that_mixture_meV_per_atom": 72}, "run_times": {"relaxation_and_ground_state": ["The learned potential PET-OMat, first guess at the structure, which DFT may not use (5 atoms): 10 s on 4 vCPUs (AMD EPYC).", "r²SCAN single point, 6 runs (5 atoms): from 11 s (144 k-points, spin-polarised) to 64 s (768 k-points, spin-polarised, light settings) on 4 vCPUs (AMD EPYC), summing to 2.7 min.", "r²SCAN single point, 13 runs (spin-polarised): from 11 s to 23 s (both of those: 10 atoms, 384 k-points, light settings) on 16 vCPUs, summing to 3.5 min.", "r²SCAN relaxation, 5 runs (spin-polarised): from 21 s (5 atoms, 600 k-points, 8 steps) to 33 s (10 atoms, 300 k-points, 8 steps) on 16 vCPUs (AMD EPYC), summing to 2.1 min.", "r²SCAN single point with band energies, 2 runs (5 atoms, 1,296 k-points, bands at 407 k-points, spin-polarised): 18 to 19 s each on 16 vCPUs (AMD EPYC).", "r²SCAN single point with density of states (5 atoms, 300 k-points, 2,400-point k-mesh for the density of states, spin-polarised): 12 s on 16 vCPUs (AMD EPYC).", "r²SCAN+SOC single point with density of states (5 atoms, 300 k-points, 2,400-point k-mesh for the density of states): 35 s on 16 vCPUs (AMD EPYC).", "Together these used 2.1 vCPU-hours."]}}